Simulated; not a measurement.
{"formula": "La3AgSn", "space_group": "C2/m", "property": "relaxed structure and formation energy", "method": {"name": "r²SCAN", "program": "dft", "known_error": "On alloys and other crystals with few anions or none in our tests, it missed measured formation enthalpies by 0.05 eV per atom and volumes by 1.5% on average. Its competing phases and elements may have used any of our builds. Put on one zero, their energies agreed within 0.13 meV per atom in nine of ten, but about one magnetic run in fifty ended in another state."}, "notes": ["DFT took every step of the relaxation. No distortion of lower symmetry was looked for, except any that an order of spins or orbitals brings, so the crystal may be unstable against one.", "The values with spin–orbit coupling rest on a further run, with no atom moved and the spins started along c. All the others leave it out.", "The hull is built from a list of measured and predicted phases of these elements, in the same method. Most of those were relaxed by a learned potential and then loosely by DFT, which in a few left the potential's cell as it was.", "In our tests the cohesive energies of 22 transition metals missed by 0.4 eV per atom on average, and a compound carries its elements' errors in proportion.", "The states at the Fermi level are averaged over about 0.1 eV.", "A label such as La1 counts that element's sites, in the structure's order.", "The formation energy is relative to double hcp La, fcc Ag and grey Sn.", "Our list of phases has no other structure of this formula, so none was compared.", "r²SCAN puts grey tin, the reference for Sn, about 0.1 eV per atom too far below white tin, the metal (against the real difference in Mehl et al., arXiv:2010.07168). So a metal's formation energy can be about 0.1 eV too high for each Sn atom, as our fit to measured intermetallics also finds, with a wide scatter. That changes its energy above the hull only where elemental Sn is a competing phase."], "caution": "Some of these results are doubtful; see the notes after them.", "values": {"formation_energy_eV_per_atom": -0.465, "energy_above_hull_meV_per_atom": 87, "cohesive_energy_eV_per_atom": 4.05, "band_gap_eV": 0.0, "states_at_fermi_level_per_eV_per_atom": 0.83, "unenhanced_sommerfeld_coefficient_mJ_per_K2_per_mol_of_atoms": 1.96, "density_g_per_cm3": 6.85, "volume_Å3_per_atom": 31.17, "magnetic_order": "ferromagnetic", "kind_of_order_is_decided_in_this_method": false, "net_moment_μB_per_formula_unit": 0.77, "formation_energy_with_spin_orbit_eV_per_atom": -0.467, "band_gap_with_spin_orbit_eV": 0.0, "states_at_fermi_level_with_spin_orbit_per_eV_per_atom": 0.83, "dimensions_of_bonding": 3, "is_polar": false, "nearest_neighbours_Å": {"La–Ag": 3.13, "La–La": 3.25, "La–Sn": 3.3}, "neighbours": {"La1": "7 La (1 at 3.25 and 6 at 3.64 to 4.09 Å), 4 Sn (2 at 3.35 and 2 at 3.53 Å) and 1 Ag at 3.78 Å", "La2": "4 Ag (1 at 3.22, 2 at 3.25 and 1 at 3.98 Å), 3 Sn (2 at 3.30 and 1 at 3.55 Å) and 6 La (2 at 3.58, 1 at 3.76 and 3 at 4.09 Å)", "La3": "3 Ag (2 at 3.13 and 1 at 3.19 Å), 2 Sn at 3.44 and 3.77 Å and 6 La (2 at 3.64, 1 at 3.76 and 3 at 3.83 Å)", "Ag": "8 La (6 at 3.13 to 3.25 and 2 at 3.78 to 3.98 Å) and 2 Ag at 3.17 Å", "Sn": "9 La at 3.30 to 3.77 Å and 1 Sn at 3.44 Å"}, "lowest_mixture_of_other_formulas": [{"formula": "La5Sn3", "space_group": "I4/mcm", "share_of_atoms": 0.533, "formation_energy_eV_per_atom": -0.832, "structure_is_from": "the Materials Project"}, {"formula": "LaAg", "space_group": "Pnma", "share_of_atoms": 0.267, "formation_energy_eV_per_atom": -0.268, "structure_is_by_analogy": true}, {"formula": "La2Ag", "space_group": "Pnma", "share_of_atoms": 0.2, "formation_energy_eV_per_atom": -0.181, "structure_is_by_analogy": true}], "energy_above_that_mixture_meV_per_atom": 87}, "structure": {"cell": {"a": 17.397, "b": 4.99, "c": 7.198, "beta": 93.87}, "sites": [["La", "4i", 0.0153, 0, 0.2798], ["La", "4i", 0.216, 0, 0.6523], ["La", "4i", 0.3897, 0, 0.9933], ["Ag", "4i", 0.2146, 0, 0.0996], ["Sn", "4i", 0.401, 0, 0.4715]], "relaxed_in": "r²SCAN", "before_relaxation": {"source": "a calculated one from the Alexandria database", "space_group": "C2/m", "cell": {"a": 17.048, "b": 5.123, "c": 7.075, "beta": 92.76}, "sites": [["La", "4i", 0.0172, 0, 0.2719], ["La", "4i", 0.2114, 0, 0.6481], ["La", "4i", 0.389, 0, 0.9989], ["Ag", "4i", 0.2115, 0, 0.1128], ["Sn", "4i", 0.4041, 0, 0.4787]]}}, "notes_on_the_results": {"notes": ["The magnetic order is undecided, since the lowest states are too close to rank with confidence. DFT often gives a metal weak moments that the real one lacks, so this one's may not be real."]}, "run_times": {"relaxation_and_ground_state": ["The learned potential PET-MAD, first guess at the structure, which DFT may not use (10 atoms): 12 s on 4 vCPUs (AMD EPYC).", "r²SCAN single point, 5 runs (10 atoms): from 20 s (162 k-points, light settings) to 42 s (35 k-points, spin-polarised) on 4 vCPUs, summing to 2.3 min.", "r²SCAN single point, 38 runs: from 8 s (10 atoms, 196 k-points, light settings) to 8.4 min (40 atoms, 48 k-points, spin-polarised, light settings) on 16 vCPUs (AMD EPYC), summing to 67 min.", "r²SCAN relaxation, 5 runs (spin-polarised): from 60 s (10 atoms, 48 k-points, 7 steps) to 8.8 min (20 atoms, 192 k-points, 6 steps) on 16 vCPUs (AMD EPYC), summing to 14 min.", "r²SCAN single point with band energies (10 atoms, 384 k-points, bands at 225 k-points, spin-polarised): 94 s on 16 vCPUs (AMD EPYC).", "r²SCAN single point with density of states (10 atoms, 72 k-points, 576-point k-mesh for the density of states, spin-polarised): 38 s on 16 vCPUs (AMD EPYC).", "r²SCAN+SOC single point with density of states (10 atoms, 72 k-points, 576-point k-mesh for the density of states): 3.2 min on 16 vCPUs (AMD EPYC).", "Together these used 23 vCPU-hours."]}}